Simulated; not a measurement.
{"formula": "CoRhGe", "space_group": "P4/nmm", "property": "a calculation that gave no result", "of": {"calculation": "a calculation of field gradients", "settings": {"element": "Co", "spin_orbit": false}}, "method": {"name": "a calculation of field gradients, for the crystal as relaxed in r²SCAN", "program": "dft"}, "notes": ["The remaining notes are on the crystal's structure and ground state.", "r²SCAN puts the magnetic metals Cr, Fe and Co too low in energy beside many of their compounds, so one that has been made can seem unstable, most of all where that element is among its competing phases.", "r²SCAN can give a metal moments that are too large, or that the real one lacks, and can choose the wrong order."], "caution": "The crystal's structure or ground state is in some doubt; see the notes after the results.", "structure": {"origin_choice": 2, "cell": {"a": 3.537, "c": 6.373}, "sites": [["Co", "2a", 0.75, 0.25, 0], ["Rh", "2c", 0.25, 0.25, 0.3493], ["Ge", "2c", 0.25, 0.25, 0.73]], "relaxed_in": "r²SCAN", "starting_structure": "a calculated one from the Alexandria database"}, "ground_state": {"method": "r²SCAN", "program": "dft", "energy_above_hull_meV_per_atom": 104, "magnetic_order": "ferromagnetic", "kind_of_order_is_decided_in_this_method": false}, "notes_on_the_results": {"notes": ["It was stopped before it finished.", "The remaining notes are on the crystal's structure and ground state.", "The magnetic order is undecided, since an order that lay near or below parallel spins in rougher runs has no final run on this structure.", "A distortion to a lower symmetry strains the crystal by up to 0.5% and shifts atoms by up to 0.06 Å, which is averaged out in the structure that is given."]}, "run_times": {"this_calculation": ["r²SCAN single point with electric field gradients, with its SCF unconverged, 4 runs (24 atoms, spin-polarised): from 19 min (288 k-points) to 66 min (768 k-points) on 16 vCPUs, summing to 2.4 h.", "r²SCAN single point with electric field gradients, out of memory (24 atoms, 768 k-points, spin-polarised): 1 s on 32 vCPUs (AMD EPYC).", "r²SCAN single point with electric field gradients (24 atoms, 288 k-points, spin-polarised): 16 min on 32 vCPUs (Intel Xeon).", "Together these used 46 vCPU-hours."]}}